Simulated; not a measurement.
{"material": "amorphous SiO₂/largely crystalline HfO₂ with an oxide layer of 50% Dy and 50% Mg", "family": "dipole layers between amorphous silica and largely crystalline hafnia", "design": {"dopant": "Mg", "codopant": "Dy", "share": 50}, "added_cations_1e14_per_cm2": {"Dy": 3.63, "Mg": 3.63}, "method": "Learned potentials made this structure. NEP89 quenched the two films, and PET-MAD relaxed them, and then, with every mass set to 25 u, melted the middle of the stack at 5000 K, held it at 3200 K for 4.5 ps, cooled it to 1400 K in 9 ps and then to 100 K, and relaxed it. r²SCAN in our DFT code at 500 eV (PAW, Γ point, dipole correction) then relaxed it for up to 12 steps, towards 0.12 eV/Å. Atoms tagged 0 stayed where the potentials put them, and those tagged 2 moved as one body. The undoped stacks' and crystalline oxides' values were calculated beforehand in our DFT code, with the same PAW files. A threshold shift is the vacuum step of a blank, which is the same stack with a layer of HfO₂, less this stack's. The learned potential is poor for open 4f shells, so it melted Y in place of Dy, and only the DFT relaxation tells the two apart. There Dy is trivalent, with its 4f electrons held in the core, so their levels are left out of the gap.", "check_against_measurements": "This method missed its check: for six elements, differences between mean shifts were 0.32 V off, where 0.25 was allowed and predicting no change gives 0.44. That supports a large change's direction, and not its size. The other quantities are unchecked. Measured with Dy alone, in other stacks: about −0.25 V from a 1 nm cap, of which an unknown share reached the interface (Van Elshocht et al., Journal of Vacuum Science and Technology B 27, 209, 2009).", "limits": "There is no silicon channel, gate metal or fixed charge, and the layer was put at the interface by hand. The potentials have no explicit long-range electrostatics. PET-MAD's energies favour large dipoles more than r²SCAN's do, so it probably exaggerates differences between layers. The slab's free faces can set its gap. The melt's height is fixed by an assumed volume for each oxide, which the added thickness mostly repeats.", "note": "This is one small glass. Its step scatters from glass to glass by 0.6 to 1.2 V, depending on the layer, so only the mean of many is a prediction. A state's shares are as our DFT code divides it among the atoms, and another division would give other shares.", "caution": "Some of these results are doubtful; see the notes after them.", "zero_of_the_shifts": "The blank only adds HfO₂ to HfO₂, which should shift nothing, yet its vacuum step lies 0.26 ± 0.05 V from that of the stack with no layer, for an unknown cause. So the zero of these shifts is unsure by about that much, and those from the blank were mostly more negative than the measured ones.", "threshold_shift_of_all_cells_V": {"mean": -0.388, "standard_error": 0.078, "cells": 128, "mean_from_the_stack_with_no_layer": -0.124}, "r2SCAN": {"vacuum_step_hafnia_less_silica_eV": -0.849, "slab_gap_eV": 4.353, "highest_filled_state_shares": {"O": 0.93, "Si": 0.0, "Hf": 0.03, "Mg": 0.01, "Dy": 0.03}, "lowest_empty_state_shares": {"O": 0.51, "Si": 0.02, "Hf": 0.35, "Mg": 0.02, "Dy": 0.1}, "threshold_shift_V": 0.302, "largest_force_left_eV_per_angstrom": 0.353, "dopants": {"Dy": {"effective_coordination_number": 5.27, "oxygen_bond_angstrom": 2.25, "share_of_its_oxygens_on_Si": 0.22, "share_of_its_oxygens_on_Hf": 0.72}, "Mg": {"effective_coordination_number": 4.6, "oxygen_bond_angstrom": 2.031, "share_of_its_oxygens_on_Si": 0.2, "share_of_its_oxygens_on_Hf": 0.75}}, "Si_O_Si_bridges": 45, "oxygens_on_one_Si": 7, "O_O_bonds": 0}, "structure_from_the_learned_potentials": {"cell_angstrom": [10.5, 10.5, 29.0], "elements": "O O Si Si O O O O O Si O O O Si Si Si O O Si O Si O O Si O Si O Si O O O O O O O Si Si O Si O Si Si Si O O O Si Si O Si O O O O Si O O Si O O O O O O Si O O O O O Si O Hf O O O O Hf Hf Hf O O O O O Hf O Hf O Hf O O O O Hf Hf O O Hf O O O Hf Hf Hf O O O O Hf O O Hf O O Hf Hf O O O O O O O O Hf O Hf O O O O Hf O O O Hf Hf O Hf O O Hf O Mg O O O Dy O O O O Dy Mg O Dy O O Mg Mg Dy", "tags": "010111000101001111101011001110110110000000100001010000011011101101010011221212221111212121112222121211121222112221121122122111121112122122211212111111111111111111", "positions_angstrom": [[4.548, 9.423, 6.446], [9.831, 3.511, 9.508], [1.286, 8.733, 9.055], [0.697, 2.7, 9.812], [5.715, 4.281, 13.134], [3.655, 1.746, 11.068], [8.358, 1.677, 8.616], [8.595, 7.397, 7.91], [8.01, 4.345, 7.722], [4.537, 5.488, 10.239], [7.079, 8.586, 5.957], [0.764, 1.65, 11.07], [4.397, 6.359, 8.833], [4.321, 5.8, 7.337], [2.275, 7.045, 14.105], [1.552, 9.474, 12.157], [9.048, 8.662, 10.372], [8.095, 4.931, 12.253], [9.362, 5.731, 11.638], [0.946, 1.65, 8.598], [9.362, 7.397, 9.339], [2.76, 8.645, 8.368], [5.927, 1.434, 9.858], [5.374, 3.301, 14.382], [8.089, 6.135, 5.73], [7.242, 4.876, 6.377], [8.021, 9.224, 12.921], [4.557, 2.338, 9.832], [1.007, 7.055, 15.078], [6.336, 0.711, 5.474], [2.314, 8.338, 13.033], [3.136, 5.644, 11.033], [6.229, 2.314, 7.514], [5.788, 5.982, 11.147], [2.099, 3.277, 12.581], [0.662, 1.818, 6.988], [0.393, 9.435, 6.38], [3.767, 2.085, 8.448], [6.037, 2.273, 5.916], [2.039, 2.406, 6.412], [8.977, 3.139, 8.185], [6.831, 1.205, 8.514], [2.2, 1.853, 11.785], [0.237, 0.528, 6.082], [6.647, 10.227, 7.893], [4.456, 2.57, 5.775], [3.451, 2.866, 7.031], [9.215, 8.685, 12.022], [1.895, 8.942, 5.939], [1.918, 4.747, 11.682], [9.952, 2.892, 6.903], [6.951, 3.549, 5.405], [3.434, 4.455, 7.313], [9.718, 8.455, 5.787], [8.378, 7.651, 6.322], [2.988, 4.537, 16.17], [1.851, 3.759, 10.193], [3.227, 8.516, 6.794], [10.494, 9.589, 12.511], [0.299, 5.024, 11.736], [2.281, 0.432, 12.7], [3.613, 6.975, 6.466], [3.834, 2.75, 14.329], [4.859, 3.909, 9.963], [6.135, 9.835, 6.396], [8.918, 6.063, 10.113], [0.512, 7.299, 9.232], [9.559, 7.141, 12.441], [0.296, 9.447, 7.994], [5.799, 5.492, 6.77], [6.573, 5.533, 12.524], [1.648, 9.337, 10.54], [1.382, 0.065, 22.066], [5.216, 8.819, 21.586], [8.369, 2.942, 16.016], [0.013, 0.069, 23.538], [0.671, 7.019, 19.935], [9.219, 1.814, 23.166], [1.381, 7.065, 22.064], [9.219, 8.813, 23.168], [6.026, 7.19, 16.009], [0.982, 5.409, 17.898], [1.206, 0.173, 19.877], [7.861, 10.05, 16.012], [5.262, 7.068, 23.545], [4.624, 5.66, 16.544], [8.073, 0.064, 23.594], [4.609, 8.764, 16.168], [2.493, 1.815, 21.782], [10.208, 5.081, 19.488], [1.185, 3.598, 19.809], [8.81, 8.467, 18.424], [0.014, 7.068, 23.539], [8.073, 3.565, 23.593], [3.966, 8.813, 23.17], [6.63, 7.065, 22.071], [6.187, 5.47, 17.876], [10.466, 5.321, 21.581], [7.336, 8.362, 14.596], [7.741, 1.815, 21.782], [2.26, 5.606, 13.295], [9.287, 1.133, 17.709], [5.231, 1.607, 19.406], [1.381, 3.565, 22.065], [4.992, 8.651, 19.534], [8.073, 7.064, 23.595], [5.262, 0.067, 23.543], [7.742, 5.316, 21.782], [1.189, 1.901, 17.635], [2.35, 3.659, 17.878], [7.744, 8.814, 21.782], [5.262, 3.567, 23.545], [3.965, 5.314, 23.171], [5.549, 9.43, 14.519], [9.124, 3.38, 19.406], [3.966, 1.814, 23.172], [7.413, 7.123, 17.622], [6.437, 7.146, 19.856], [10.467, 8.819, 21.582], [5.215, 5.32, 21.587], [6.156, 8.969, 17.772], [0.013, 3.566, 23.537], [2.821, 3.566, 23.593], [4.028, 10.374, 19.128], [8.842, 5.611, 18.039], [10.342, 1.703, 19.38], [3.736, 2.396, 18.388], [6.631, 0.064, 22.071], [6.465, 10.446, 19.939], [6.173, 3.46, 19.84], [5.675, 4.112, 15.752], [2.821, 0.064, 23.593], [2.332, 6.97, 18.616], [10.466, 1.82, 21.58], [2.495, 8.815, 21.778], [9.153, 0.067, 19.846], [9.218, 5.315, 23.167], [6.63, 3.565, 22.071], [5.215, 1.82, 21.587], [7.802, 10.314, 18.233], [3.625, 5.197, 18.481], [2.82, 7.065, 23.592], [10.466, 8.994, 19.493], [2.494, 5.315, 21.78], [7.155, 1.363, 15.815], [3.522, 7.33, 20.102], [3.62, 7.183, 15.073], [0.527, 3.758, 15.325], [7.463, 3.643, 17.905], [6.531, 1.516, 17.789], [8.514, 7.198, 15.859], [4.013, 7.58, 17.669], [3.436, 10.384, 16.052], [10.182, 1.92, 15.899], [2.448, 0.217, 18.045], [1.469, 8.772, 18.123], [4.206, 0.607, 14.12], [6.088, 1.833, 14.318], [6.727, 6.802, 13.467], [5.247, 5.375, 19.65], [2.278, 3.966, 14.461], [10.176, 5.71, 15.98]]}, "structure_after_r2SCAN": {"cell_angstrom": [10.5, 10.5, 29.0], "elements": "O O Si Si O O O O O Si O O O Si Si Si O O Si O Si O O Si O Si O Si O O O O O O O Si Si O Si O Si Si Si O O O Si Si O Si O O O O Si O O Si O O O O O O Si O O O O O Si O Hf O O O O Hf Hf Hf O O O O O Hf O Hf O Hf O O O O Hf Hf O O Hf O O O Hf Hf Hf O O O O Hf O O Hf O O Hf Hf O O O O O O O O Hf O Hf O O O O Hf O O O Hf Hf O Hf O O Hf O Mg O O O Dy O O O O Dy Mg O Dy O O Mg Mg Dy", "tags": "010111000101001111101011001110110110000000100001010000011011101101010011221212221111212121112222121211121222112221121122122111121112122122211212111111111111111111", "positions_angstrom": [[4.548, 9.423, 6.446], [9.822, 3.496, 9.514], [1.286, 8.733, 9.055], [0.681, 2.68, 9.818], [5.639, 4.141, 12.897], [3.63, 1.704, 11.061], [8.358, 1.677, 8.616], [8.595, 7.397, 7.91], [8.01, 4.345, 7.722], [4.513, 5.469, 10.221], [7.079, 8.586, 5.957], [0.735, 1.599, 11.048], [4.397, 6.359, 8.833], [4.321, 5.8, 7.337], [2.157, 6.927, 14.11], [1.475, 9.403, 12.155], [8.995, 8.626, 10.354], [8.08, 4.849, 12.184], [9.345, 5.68, 11.599], [0.946, 1.65, 8.598], [9.361, 7.374, 9.335], [2.76, 8.645, 8.368], [5.923, 1.435, 9.852], [5.294, 3.221, 14.195], [8.089, 6.135, 5.73], [7.242, 4.876, 6.377], [7.933, 9.106, 12.908], [4.543, 2.319, 9.841], [0.866, 6.787, 15.041], [6.336, 0.711, 5.474], [2.157, 8.228, 13.033], [3.125, 5.607, 11.032], [6.229, 2.314, 7.514], [5.804, 5.975, 11.062], [2.011, 3.2, 12.559], [0.662, 1.818, 6.988], [0.393, 9.435, 6.38], [3.767, 2.085, 8.448], [6.037, 2.273, 5.916], [2.039, 2.406, 6.412], [8.977, 3.139, 8.185], [6.831, 1.205, 8.514], [2.17, 1.775, 11.777], [0.237, 0.528, 6.082], [6.647, 10.227, 7.893], [4.456, 2.57, 5.775], [3.451, 2.866, 7.031], [9.146, 8.635, 12.001], [1.895, 8.942, 5.939], [1.905, 4.696, 11.687], [9.952, 2.892, 6.903], [6.951, 3.549, 5.405], [3.434, 4.455, 7.313], [9.718, 8.455, 5.787], [8.378, 7.651, 6.322], [3.005, 4.457, 16.05], [1.835, 3.736, 10.189], [3.227, 8.516, 6.794], [10.413, 9.559, 12.467], [0.28, 4.987, 11.737], [2.244, 0.34, 12.668], [3.613, 6.975, 6.466], [3.774, 2.622, 14.187], [4.838, 3.89, 9.952], [6.135, 9.835, 6.396], [8.927, 6.019, 10.072], [0.512, 7.299, 9.232], [9.498, 7.089, 12.407], [0.296, 9.447, 7.994], [5.799, 5.492, 6.77], [6.541, 5.404, 12.405], [1.636, 9.317, 10.54], [1.306, -0.023, 22.023], [5.141, 8.731, 21.544], [8.318, 3.089, 15.97], [-0.063, -0.019, 23.496], [0.68, 6.93, 19.899], [9.143, 1.726, 23.123], [1.305, 6.977, 22.022], [9.143, 8.725, 23.126], [5.964, 7.093, 15.959], [0.907, 5.339, 17.805], [1.14, 0.076, 19.882], [8.163, 10.428, 16.101], [5.186, 6.98, 23.502], [4.615, 5.539, 16.496], [7.998, -0.024, 23.551], [4.53, 8.69, 16.152], [2.418, 1.727, 21.739], [10.193, 5.036, 19.481], [1.12, 3.527, 19.712], [8.743, 8.398, 18.371], [-0.062, 6.98, 23.496], [7.997, 3.477, 23.55], [3.89, 8.725, 23.127], [6.554, 6.977, 22.028], [6.128, 5.326, 17.835], [10.39, 5.233, 21.539], [7.262, 8.11, 14.529], [7.666, 1.727, 21.74], [2.245, 5.493, 13.283], [8.893, 1.597, 17.966], [5.069, 1.53, 19.297], [1.305, 3.477, 22.022], [4.954, 8.56, 19.482], [7.997, 6.976, 23.553], [5.186, -0.021, 23.5], [7.666, 5.228, 21.739], [0.954, 1.669, 17.685], [2.146, 3.545, 17.632], [7.668, 8.726, 21.74], [5.186, 3.479, 23.502], [3.89, 5.226, 23.128], [5.659, 9.404, 14.638], [9.051, 3.426, 19.684], [3.891, 1.726, 23.129], [7.342, 7.024, 17.645], [6.401, 7.065, 19.761], [10.391, 8.731, 21.539], [5.14, 5.232, 21.545], [6.164, 8.921, 17.671], [-0.063, 3.478, 23.494], [2.745, 3.478, 23.55], [3.965, 10.231, 19.023], [8.792, 5.52, 18.034], [10.268, 1.702, 19.437], [3.491, 2.22, 18.273], [6.555, -0.024, 22.028], [6.379, 10.408, 19.875], [6.033, 3.35, 19.79], [5.608, 4.092, 15.504], [2.746, -0.024, 23.551], [2.314, 6.85, 18.557], [10.39, 1.732, 21.537], [2.419, 8.727, 21.736], [9.153, -0.026, 19.669], [9.142, 5.227, 23.124], [6.554, 3.477, 22.028], [5.139, 1.732, 21.544], [7.742, 10.32, 18.156], [3.49, 5.04, 18.384], [2.745, 6.977, 23.549], [10.438, 8.889, 19.426], [2.418, 5.227, 21.738], [7.014, 1.51, 15.773], [3.501, 7.211, 20.056], [3.503, 7.17, 15.045], [0.662, 3.468, 15.68], [7.523, 3.498, 18.066], [6.305, 1.469, 17.681], [8.462, 7.141, 15.85], [4.025, 7.476, 17.658], [3.399, 10.304, 15.916], [9.893, 1.682, 16.061], [2.354, 0.213, 18.07], [1.436, 8.669, 18.065], [4.216, 0.484, 14.045], [6.047, 1.77, 14.165], [6.657, 6.637, 13.418], [5.099, 5.252, 19.588], [2.197, 3.805, 14.45], [10.006, 5.453, 15.998]]}, "notes_on_the_results": {"known_limit": "Where our DFT code holds a lanthanide's 4f shell in the core, it uses pslibrary's PAW files with an added f projector. That projector was set by agreement with VASP, so a repeat in VASP isn't wholly independent. "}, "run_times": ["melt and quench of 2 cells with the learned potential PET-MAD, 64 runs (162 atoms): 2,444 to 7,464 s each on 4 vCPUs (AMD EPYC, Intel Xeon).", "r²SCAN relaxation in our DFT code, 128 runs (162 atoms): 111 to 1,557 s each on 16 vCPUs (AMD EPYC, Intel Xeon).", "HSE06 single point in our DFT code, 4 runs (162 atoms): 434 to 1,188 s each on 16 vCPUs (AMD EPYC, Intel Xeon)."]}